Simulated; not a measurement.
{"formula": "Hf4SiTe5", "space_group": "C2/m", "property": "electric field gradients and quadrupole couplings", "method": {"name": "r²SCAN+rVV10", "program": "dft", "known_error": "In our tests on 74 crystals, 83 quadrupole couplings of various elements lay typically 10% from the measured ones, and within 25% four times in five, though small ones can be far off."}, "notes": ["The gradients are for atoms at rest. Vzz is the tensor's principal value of largest size. A coupling is the size of eQVzz/h, for the isotope's tabulated quadrupole moment Q (Stone, IAEA, INDC(NDS)-0833, 2021). A site's number counts its element's sites in the structure's order.", "Spin–orbit coupling is left out, which can move the gradients at and beside Hf and Te. In our tests it moved some heavy elements' by next to nothing, and Bi's in Bi₂Se₃ by over half."], "caution": "Some of these results are doubtful; see the notes after them.", "values": {"sites": {"Hf1": {"Vzz_1e21_V_per_m2": -8.79, "asymmetry": 0.58, "Vzz_axis": "at 80° to its shortest bond (to Si)", "isotope": "177Hf", "quadrupole_coupling_size_MHz": 716, "highest_NQR_line_MHz": 148}, "Hf2": {"Vzz_1e21_V_per_m2": -3.39, "asymmetry": 0.32, "Vzz_axis": "at 65° to its shortest bond (to Si)", "isotope": "177Hf", "quadrupole_coupling_size_MHz": 276, "highest_NQR_line_MHz": 58.5}, "Si": {"Vzz_1e21_V_per_m2": -0.73, "asymmetry": 0.1}, "Te1": {"Vzz_1e21_V_per_m2": -20.3, "asymmetry": 0.29}, "Te2": {"Vzz_1e21_V_per_m2": 8.26, "asymmetry": 0.29}, "Te3": {"Vzz_1e21_V_per_m2": -1.95, "asymmetry": 0.04}}}, "structure": {"cell": {"a": 17.376, "b": 3.884, "c": 8.018, "beta": 102.21}, "sites": [["Hf", "4i", 0.1537, 0, 0.0738], ["Hf", "4i", 0.5003, 0, 0.2243], ["Si", "2a", 0, 0, 0], ["Te", "2c", 0, 0, 0.5], ["Te", "4i", 0.3295, 0, 0.1838], ["Te", "4i", 0.3332, 0, 0.6612]], "relaxed_in": "r²SCAN+rVV10", "starting_structure": "a calculated one from the Alexandria database"}, "ground_state": {"method": "r²SCAN+rVV10", "program": "dft", "energy_above_hull_meV_per_atom": 74, "magnetic_order": "none"}, "notes_on_the_results": {"notes": ["At Hf2, a coarser mesh of k-points changes the gradient by 15%.", "At Si, Te1, Te2 and Te3, a coarser mesh of k-points may change the gradient by up to a quarter, or by 0.04 × 10²¹ V/m² where it is small."]}, "run_times": {"this_property": ["r²SCAN+rVV10 single point with electric field gradients, 2 runs (10 atoms): 45 s (756 k-points) and 67 s (1,728 k-points) on 16 vCPUs (Intel Xeon)."]}}